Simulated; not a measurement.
{"formula": "Na3YPu2S6", "space_group": "C2/m", "property": "magnetic ordering temperature, exchange couplings and magnons", "method": {"name": "r²SCAN fit to collinear orders' energies, with a classical Monte Carlo", "program": "The DFT code and UppASD 6.0.2", "known_error": "Our tests had too few crystals with such spins to give its error."}, "notes": ["These values belong to the calculated collinear order, which may well not be the real one, and another order would have others.", "The couplings are from the energies of collinear orders, with the relaxed crystal held. 19 runs were made, in cells of up to 24 atoms. The k-meshes have 32 to 80 points.", "The Curie–Weiss temperature is much rougher than an ordering temperature, and can have the wrong sign where couplings compete.", "With the same couplings, quantum spins S would have mean-field and Curie–Weiss temperatures (S + 1)/S times as large as these classical ones.", "The remaining notes are on the crystal's structure and ground state.", "A partly filled 5f shell has several states in r²SCAN, and a calculation can end in one that is up to 0.1 eV per atom above the lowest, with another gap and another ranking of the magnetic orders.", "r²SCAN puts the filled 5f levels of plutonium too high and the empty ones too low, so the real gap may be much wider than r²SCAN's.", "r²SCAN can choose the wrong magnetic order, or give one to a crystal that really has none."], "caution": "Some of these results are doubtful; see the notes after them.", "structure": {"cell": {"a": 7.048, "b": 12.124, "c": 6.999, "beta": 109.59}, "sites": [["Na", "2a", 0, 0, 0], ["Na", "4g", 0, 0.3336, 0], ["Y", "2d", 0, 0.5, 0.5], ["Pu", "4h", 0, 0.1669, 0.5], ["S", "4i", 0.2487, 0, 0.7291], ["S", "8j", 0.2406, 0.3359, 0.7307]], "relaxed_in": "r²SCAN", "starting_structure": "a calculated one from the Alexandria database"}, "values": {"curie_temperature_K": null}, "ground_state": {"method": "r²SCAN", "program": "dft", "energy_above_hull_meV_per_atom": 0, "magnetic_order": "ferromagnetic", "kind_of_order_is_decided_in_this_method": false}, "notes_on_the_results": {"notes": ["The fit is too poor for any of the figures below to be given as a value. Such a misfit comes from couplings of more than two spins, from orbitals that are filled differently in different orders, or from longer couplings than could be fitted.", "They are fitted to E = −Σ J e·e over pairs of unit vectors, so a positive J favours parallel spins. There are 7 couplings, out to 8.1 Å, which take in those of longer bonds. Of the couplings, 6 are too small to tell from none, and taken as none. The fit has no separate term for one bond within that reach, at 8.08 Å, so its coupling is either missing or taken in by others. The fit misses the energies by 1.7 meV per spin, where those energies span 8.6 meV per spin. The spins are Pu 5.0 μB, by the orders' net moments. Spin–orbit coupling is left out, and the functional describes the f moments of Pu badly, so what follows may be far from the truth.", "The chief couplings in meV, each with the first atom's number of such neighbours: Pu–Pu +5.13 (1 at 4.05 Å).", "All of one atom's couplings add up to: Pu +5.13 meV.", "In the model this order is stable against every small turn, so no spiral, canting or other order lies lower.", "In a classical Monte Carlo (UppASD) it is disordered even at a twenty-fifth of the 20 K of mean field, so no ordering temperature or magnons are given. Its couplings of over a twentieth of the strongest join the spins only into small groups. The Curie–Weiss temperature is +20 K for these classical spins.", "The remaining notes are on the crystal's structure and ground state.", "The ground state's moments on plutonium are the spins alone, without the orbital moments that spin–orbit coupling brings. The real moments on plutonium, and their order, may be quite different, or they may vanish.", "The magnetic order is undecided, since the lowest states are too close to rank with confidence.", "The gap depends on the order: in r²SCAN and on the same k-points, another state, with opposed spins and no net moment, has a gap that is 0.23 eV wider."]}, "run_times": {"this_property": ["r²SCAN single point, 2 runs (12 atoms, 80 k-points, spin-polarised): 2.6 to 2.9 min each on 4 vCPUs (Intel Xeon).", "r²SCAN single point, 17 runs (24 atoms, spin-polarised): from 37 s (45 k-points) to 15 min (32 k-points) on 16 vCPUs (Intel Xeon), summing to 80 min.", "UppASD, classical Heisenberg Monte Carlo temperature scan with the model's ground state and spin waves (2 spins and 1 coupling per cell, supercells of some thousands of spins): 6 s on 16 vCPUs (AMD EPYC).", "Together these used 22 vCPU-hours."]}}